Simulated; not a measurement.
{"formula": "Zn3GeTe2F6", "space_group": "C2", "property": "dielectric response", "method": {"name": "r²SCAN perturbation theory, at 0 K", "program": "dft", "known_error": "In our tests against measurements, in r²SCAN, electronic permittivities of main-group and closed-shell compounds were typically 4% too high (65 crystals), and static ones under 20 were 4% off (85, mostly measured at room temperature)."}, "notes": ["The indices and the reflectance, at normal incidence, hold well below the gap and above the vibrations, and the polarisability is by Clausius and Mossotti's relation. A single permittivity is a mean over directions, and the single index and the reflectance follow from the mean electronic permittivity. The principal indices are listed lowest first, and the birefringence is their spread.", "Tensors have x along a and y in the plane of a and b, and a Born tensor is that of the atom at its site's listed position, with a row for each direction of the field. An element's sites are numbered in the structure's order.", "The listed frequencies are harmonic, at Γ and transverse, with each degenerate set given once. Stability away from Γ wasn't calculated.", "The static permittivity is for a cell that keeps its shape, so it leaves out any part from a piezoelectric strain.", "The values leave out spin–orbit coupling.", "The remaining notes are on the crystal's structure and ground state.", "The gap of a halide in r²SCAN is typically 25 to 35% too narrow, by our tests.", "With spin–orbit coupling a gap in r²SCAN is usually too narrow, so it needn't be nearer the real one than the gap without."], "caution": "Some of these results are doubtful; see the notes after them.", "structure": {"cell": {"a": 12.852, "b": 7.032, "c": 4.533, "beta": 94.61}, "sites": [["Zn", "2a", 0, 0, 0], ["Zn", "4c", 0.2107, 0.3165, 0.7408], ["Ge", "2b", 0, 0.6191, 0.5], ["Te", "4c", 0.1774, 0.1258, 0.2256], ["F", "4c", 0.0609, 0.8078, 0.7347], ["F", "4c", 0.0611, 0.4366, 0.7352], ["F", "4c", 0.1108, 0.6253, 0.2918]], "relaxed_in": "r²SCAN", "starting_structure": "a calculated one from the Alexandria database"}, "values": {"static_permittivity": 9.97, "electronic_permittivity": 4.51, "ionic_permittivity": 5.46, "refractive_index": 2.12, "principal_refractive_indices": [2.007, 2.088, 2.27], "birefringence": 0.263, "reflectance_below_the_gap": 0.13, "electronic_polarisability_Å3_per_formula_unit": 26.3, "static_permittivity_tensor": [[8.38, 0, 1.65], [0, 10.5, 0], [1.65, 0, 11.0]], "electronic_permittivity_tensor": [[4.08, 0, 0.24], [0, 4.36, 0], [0.24, 0, 5.1]], "born_charges_e": [{"site": "Zn1", "mean": 1.93, "tensor": [[2.58, 0, 0.51], [0, 1.64, 0], [0.41, 0, 1.55]]}, {"site": "Zn2", "mean": 2.07, "tensor": [[1.54, 0.42, -0.05], [0.42, 2.17, 0.07], [0.03, 0.21, 2.52]]}, {"site": "Ge", "mean": 4.31, "tensor": [[4.49, 0, 0.18], [0, 4.75, 0], [0.41, 0, 3.71]]}, {"site": "Te", "mean": -1.16, "tensor": [[-0.65, 0.01, -0.16], [-0.17, -1.01, -0.02], [-0.22, -0.04, -1.8]]}, {"site": "F1", "mean": -1.39, "tensor": [[-1.16, 0.04, -0.05], [0.01, -1.68, -0.67], [-0.11, -0.72, -1.34]]}, {"site": "F2", "mean": -1.4, "tensor": [[-1.63, 0.54, -0.3], [0.49, -1.53, 0.37], [-0.23, 0.28, -1.03]]}, {"site": "F3", "mean": -1.25, "tensor": [[-1.63, -0.07, 0.22], [-0.04, -1.14, 0.06], [0.11, 0.06, -0.97]]}], "infrared_active_frequencies_cm-1": [52, 61, 78, 82, 85, 87, 104, 105, 131, 141, 153, 163, 169, 172, 182, 202, 204, 217, 224, 229, 281, 299, 314, 324, 339, 369, 372, 456, 479, 549, 565, 625, 640], "permittivity_that_each_adds": [0.05, 0.49, 0.35, 0.04, 0.55, 0.6, 0.11, 0.06, 0.01, 0.0, 0.58, 0.03, 0.0, 0.72, 0.58, 0.09, 0.1, 0.09, 0.02, 0.05, 0.01, 0.12, 0.01, 0.15, 0.13, 0.01, 0.11, 0.03, 0.0, 0.13, 0.17, 0.0, 0.09], "other_optical_frequencies_cm-1": [], "highest_polar_longitudinal_frequency_cm-1": 663}, "ground_state": {"method": "r²SCAN", "program": "dft", "energy_above_hull_meV_per_atom": 44, "magnetic_order": "none"}, "notes_on_the_results": {"notes": ["The k-mesh may be coarse for the vibrations. It wasn't refined further, since a small error in their forces would change the static permittivity by under 4%.", "Of the 5.46 that the ions add to the mean permittivity, 0.72 comes from the vibration at 172 cm⁻¹ (kinetic energy 57% Zn and 34% Te), 0.60 from that at 87 cm⁻¹ (50% F, 27% Zn and 13% Ge) and 0.58 from that at 153 cm⁻¹ (49% F, 33% Zn and 15% Ge). The lowest vibration that adds 0.1 or more is at 61 cm⁻¹ (38% Zn, 26% F, 20% Te and 17% Ge), and adds 0.49. The polar vibrations' mean frequency, weighted by what each adds and taken over inverse squares, is 109 cm⁻¹.", "The lowest optical vibration's kinetic energy is 52% Te and 48% Zn, and the highest one's 70% F and 30% Ge."]}, "run_times": {"this_property": ["r²SCAN DFPT Γ-point phonons, permittivity and Born charges with their ground state (12 atoms, 75 k-points, further k-points of its own for the field's response): 2.2 min on 16 vCPUs (Intel Xeon)."]}}